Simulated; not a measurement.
{"formula": "GeSe2", "space_group": "P2_1/c", "property": "one free layer's structure and bands, and the energy to peel it off the crystal", "method": {"name": "r²SCAN+rVV10, with HSE06 for the gap that is marked so", "program": "dft", "known_error": "In our tests its exfoliation energies lay within the wide scatter of measurements for three crystals and 35% under the one measurement for a fourth, the gaps of 11 monolayers were on average a fifth narrower than tunnelling spectra give on a substrate (which itself narrows them), and the ionisation energies of three dichalcogenides were within 0.15 eV of the usual values on a substrate, so that with the narrow gaps their affinities came out 0.4 to 0.6 eV too large, while wide-gap BN's ionisation energy was 1.5 eV too small. Those tests were all without HSE06."}, "notes": ["The layer's values leave out spin–orbit coupling.", "The shortest contact between the crystal's layers is Se–Se.", "The layer was relaxed with about 14 Å of vacuum between its images, keeping its symmetry, and wasn't tested for distortions or unstable vibrations. Its cell is converged to about 0.3% by its stress, with any steps made between relaxations in fixed cells.", "The space group and the ground state are the bulk crystal's, as are the sizes of the errors in the later notes, though their warnings about the method hold for the layer too.", "The remaining notes are on the crystal's structure and ground state.", "A real form can lie above another if it is made at high pressure or temperature. DFT can also misrank two forms, as r²SCAN puts rutile above anatase, and hcp Co above bcc.", "The gap in r²SCAN+rVV10 is typically 20 to 30% too narrow, by our tests."], "caution": "Some of these results are doubtful; see the notes after them.", "structure": {"free_layer": {"layer_group_in_its_standard_setting": "p2_1/b11", "cell": {"a": 7.046, "b": 16.902, "gamma": 90.0}, "columns": ["element", "x", "y", "height_Å"], "atoms": [["Ge", 0.4083, 0.077, -0.477], ["Ge", 0.9083, 0.423, -0.477], ["Ge", 0.4182, 0.73, -0.283], ["Ge", 0.9182, 0.77, -0.283], ["Ge", 0.0818, 0.23, 0.283], ["Ge", 0.5818, 0.27, 0.283], ["Ge", 0.0917, 0.577, 0.477], ["Ge", 0.5917, 0.923, 0.477], ["Se", 0.1657, 0.7472, -1.812], ["Se", 0.6657, 0.7528, -1.812], ["Se", 0.4702, 0.9583, -1.654], ["Se", 0.9702, 0.5417, -1.654], ["Se", 0.0806, 0.3191, -1.526], ["Se", 0.5806, 0.1809, -1.526], ["Se", 0.0774, 0.1002, -0.588], ["Se", 0.5774, 0.3998, -0.588], ["Se", 0.4226, 0.6002, 0.588], ["Se", 0.9226, 0.8998, 0.588], ["Se", 0.4194, 0.8191, 1.526], ["Se", 0.9194, 0.6809, 1.526], ["Se", 0.0298, 0.4583, 1.654], ["Se", 0.5298, 0.0417, 1.654], ["Se", 0.3343, 0.2472, 1.812], ["Se", 0.8343, 0.2528, 1.812]], "relaxed_in": "r²SCAN+rVV10"}, "bulk_crystal": {"cell": {"a": 7.035, "b": 16.937, "c": 11.844, "beta": 90.84}, "sites": [["Ge", "4e", 0.1708, 0.1492, 0.2772], ["Ge", "4e", 0.1592, 0.5005, 0.2994], ["Ge", "4e", 0.342, 0.1537, 0.7216], ["Ge", "4e", 0.326, 0.6903, 0.2269], ["Se", "4e", 0.0824, 0.6605, 0.0948], ["Se", "4e", 0.1585, 0.2449, 0.1334], ["Se", "4e", 0.174, 0.0223, 0.1927], ["Se", "4e", 0.2296, 0.116, 0.9019], ["Se", "4e", 0.2774, 0.0358, 0.6195], ["Se", "4e", 0.326, 0.6775, 0.791], ["Se", "4e", 0.3278, 0.6071, 0.3863], ["Se", "4e", 0.4259, 0.1705, 0.4034]], "relaxed_in": "r²SCAN+rVV10", "starting_structure": "a calculated one from the Materials Project"}}, "values": {"exfoliation_energy_meV_per_Å2": 12.3, "exfoliation_energy_meV_per_atom": 61, "layer_band_gap_eV": 2.18, "layer_gap_is_direct": true, "layer_valence_top_at": "Γ", "layer_conduction_bottom_at": "Γ", "layer_band_gap_hse06_eV": 2.79, "layer_ionisation_energy_eV": 6.09, "layer_electron_affinity_eV": 3.91, "layer_magnetic_order": "none", "layer_thickness_between_outermost_nuclei_Å": 3.62, "layer_strain_when_freed_percent": {"least": -0.2, "greatest": 0.2}, "layer_spacing_in_the_crystal_Å": 5.92, "shortest_contact_between_layers_Å": 3.55}, "ground_state": {"method": "r²SCAN+rVV10", "program": "dft", "energy_above_hull_meV_per_atom": 9, "magnetic_order": "none"}, "notes_on_the_results": {"notes": ["Where the edges lie is less sure than the gap, since other valleys may come close.", "In HSE06, by the DFT code, at the same positions and without spin–orbit coupling, the layer's gap is 2.79 eV, direct or nearly so. The crystal's gap in HSE06 is 2.44 eV.", "The remaining notes are on the crystal's structure and ground state.", "The crystal lies 9 meV per atom above another structure of this formula, one from the Materials Project in space group I-42d, whose strongest bonds, judged by their lengths, form a three-dimensional network."]}, "run_times": {"this_property": ["r²SCAN+rVV10 single point, 13 runs: from 13 s (24 atoms, 8 k-points, cell with vacuum) to 65 s (48 atoms, 24 k-points) on 16 vCPUs, summing to 8.7 min.", "r²SCAN+rVV10 relaxation in a fixed cell, 4 runs (24 atoms, 8 k-points, cell with vacuum): from 49 s to 53 s (both of those: 6 steps) on 16 vCPUs (AMD EPYC), summing to 3.4 min.", "r²SCAN+rVV10 single point with band energies, 2 runs (24 atoms, 8 k-points, cell with vacuum): 26 s (bands at 16 k-points) and 53 s (bands at 38 k-points) on 16 vCPUs (AMD EPYC).", "HSE06 single point with band energies, 2 runs: 61 s (24 atoms, 3 k-points, bands at 3 k-points, cell with vacuum) and 80 s (48 atoms, 4 k-points, bands at 2 k-points) on 32 vCPUs (AMD EPYC).", "Together these used 4.8 vCPU-hours."]}}